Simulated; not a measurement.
{"formula": "Nb6Ru5Cu", "space_group": "Immm", "property": "optical response and colour of a metal", "method": {"name": "r²SCAN", "program": "dft", "known_error": "In our tests on 21 metals, its reflectance near 633 nm missed the measured one by 4 percentage points in the median, but by 19 to 28 in copper, TiN and AuAl₂, and in an earlier test by 38 in VN."}, "notes": ["The spectrum is that of independent particles, without local fields or spin–orbit coupling. The free electrons' damping isn't calculated, but taken as 0.1 eV. The transitions between bands are smeared by 0.1 eV, and their lifetimes, which would smooth peaks and dips, are left out.", "A reflectance is a flat surface's at normal incidence, and the colour is that of its mirror reflection in daylight. They and ε are means over polarisations. The film is free-standing and has that mean ε, and the sunlight is AM1.5G. The sphere is far smaller than the wavelength, and a value for a range is a mean over photon energy.", "The lowest plasmon is taken as the first energy at which ε₁ rises through zero with an ε₂ under 2, or under 5 if that zero is sharp. The strongest peak of energy loss can lie far higher. Over 8 eV ε₁ often grazes zero, so the plasmon can be many eV wide, and another zero could have counted. Its energy hasn't been tested against measurement."], "structure": {"cell": {"a": 4.238, "b": 6.959, "c": 12.735}, "sites": [["Nb", "4g", 0, 0.2459, 0], ["Nb", "8l", 0, 0.2537, 0.3338], ["Ru", "2b", 0, 0.5, 0.5], ["Ru", "4i", 0, 0, 0.1719], ["Ru", "4j", 0.5, 0, 0.3421], ["Cu", "2c", 0.5, 0.5, 0]], "relaxed_in": "r²SCAN", "starting_structure": "a calculated one from the Alexandria database"}, "values": {"unscreened_plasma_energy_of_free_electrons_eV": 4.32, "least_unscreened_plasma_energy_over_polarisations_eV": 4.04, "polarisation_of_plasmon_and_onset": "none, as they are those of the mean ε", "lowest_plasmon_eV": 13.12, "interband_onset_eV": null, "reflectance_percent": {"450 nm": 60, "550 nm": 59, "633 nm": 59, "650 nm": 59}, "permittivity_at_633_nm": {"ε1": 2.2, "ε2": 31}, "interband_ε2": {"0.5 eV": 143, "0.75 eV": 61, "1 eV": 38, "1.25 eV": 33, "1.5 eV": 32, "2 eV": 30, "3 eV": 25, "5 eV": 15}, "colour_CIELAB": {"L*": 81, "a*": 0, "b*": -1, "C*": 1}, "sunlight_absorbed_by_an_opaque_piece_percent": 35, "daylight_through_a_10_nm_film_percent": 14, "width_of_hyperbolic_range_eV": 0.0, "absorption_of_a_small_sphere_in_water_um2_per_um3": {"400 to 700 nm": 9.0, "700 to 1350 nm": 4.1}, "mean_interband_ε2_from_800_to_2500_nm": 52}, "ground_state": {"method": "r²SCAN", "program": "dft", "energy_above_hull_meV_per_atom": 102, "magnetic_order": "none"}, "notes_on_the_results": {"notes": ["The free electrons' plasma energy is 4.32 eV (4.4 along a, 4.5 along b and 4.0 along c). The mean ε₁ first rises through zero at 1.48 eV, but with an ε₂ of 33 that is too damped to count as a plasmon. The lowest zero that is sharp, or has little loss, is the plasmon at 13.12 eV.", "The mean ε₂ of the transitions between bands is already over 1 at 0.3 eV, the lowest energy that is looked at, so no onset is given. A clear window, in which it stays under 1 just above the plasmon, is looked for only where the plasmon lies under 5 eV.", "At 633 nm, depending on the polarisation, it reflects 60% along a, 56% along b and 61% along c, a contrast of 6 points by the unrounded values.", "The absorption of a small sphere of it in water has no strong, clear peak between 0.5 and 5 eV, but rises to 34 μm² per μm³ by 5 eV. The sphere's plasmon needs ε₁ near −3.5 and a small ε₂.", "From 2.25 eV to 3.17 eV, ε₁ is negative for one polarisation and positive for another, and that is the widest of several such stretches. But to count as hyperbolic it has to be larger in size than ε₂ in both, and no such range is 0.05 eV wide. Within that stretch it comes nearest at 2.63 eV, where ε is −3.6 + 29i along a, 3.4 + 28i along b and −3.5 + 29i along c."]}, "run_times": {"this_property": ["r²SCAN single point with independent-particle optics (12 atoms, 320 k-points, 160-point k-mesh for the optics, 204 bands, k·p interpolation between the k-points): 4.0 min on 4 vCPUs (Intel Xeon)."]}}